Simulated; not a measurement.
{"formula": "SrLa3As4", "space_group": "P2/c", "property": "Bader charges", "method": {"name": "r²SCAN+rVV10, with Bader's analysis of the density", "program": "our DFT code", "known_error": "In our tests on over 100 crystals, our DFT code's and VASP's mean charges of an element differed by 0.01 e in the median, and by about 0.3 e at most, in perchlorates, where our DFT code's match a calculation with all the electrons."}, "notes": ["A Bader charge is not an oxidation state: in a salt it's usually smaller, and in an alloy it also counts how the atoms share the space.", "Our own script averages the atoms' charges, and gives any maximum of the density on a bond between two like atoms of a non-metal or metalloid to those atoms.", "Electrons between the atoms, as in an electride, count as an atom's unless the density has a maximum there."], "structure": {"cell": {"a": 7.598, "b": 8.775, "c": 7.603, "beta": 109.6}, "sites": [["Sr", "2e", 0, 0.1243, 0.25], ["La", "2e", 0, 0.6263, 0.25], ["La", "2f", 0.5, 0.3742, 0.25], ["La", "2f", 0.5, 0.8762, 0.25], ["As", "4g", 0.2514, 0.38, 0.5056], ["As", "4g", 0.2602, 0.1302, 0.9977]], "relaxed_in": "r²SCAN+rVV10", "starting_structure": "a calculated one from the Alexandria database"}, "values": {"mean_charges_e": {"Sr": 1.42, "La": 1.67, "As": -1.61}, "mean_basin_volumes_Å3": {"Sr": 19.7, "La": 23.2, "As": 37.4}}, "ground_state": {"method": "r²SCAN+rVV10", "program": "our DFT code", "energy_above_hull_meV_per_atom": 74, "magnetic_order": "none"}, "run_times": {"this_property": ["Our DFT code, r²SCAN+rVV10 single point with Bader charges (16 atoms, 192 k-points): 36 s on 16 vCPUs (Intel Xeon)."]}}